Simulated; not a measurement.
{"what": "The passage of one Ni atom through monolayer 1H-MoS₂ with O in place of both S atoms of one column.", "series": ["Metals through monolayer 1H-MoS₂ with O in place of both S atoms of one column (the metal changes)", "Ni through openings in monolayer 1H-MoS₂ (the opening changes)"], "method": "Plane-wave PAW DFT in our DFT code, with a smooth cutoff about 540 eV, Gaussian smearing of 0.01 eV, a dipole correction and a search for lower electronic states at each minimum and top. Structures, and every value that names no other method, are from r²SCAN+rVV10 on Γ alone, at its own lattice constant. The values of HSE06+rVV10, rev-vdW-DF2, RPBE are single points at those structures, and not their own minima or saddles. HSE06's rVV10 has our DFT code's own fitted damping. RPBE has no dispersion. Each value under energies includes the change that r²SCAN+rVV10 gave on a Γ-centred 3×3 k-mesh. The periodic cell is neutral, with one guest, and the sheet free-standing, with no substrate, metal film or field. Energies are static, with no zero-point or thermal terms, and with collinear spin and no spin–orbit coupling.", "search": "The learned potential PET-MAD-S 1.6 proposed the structures: it dropped the atom on up to ten spots of each face (or of one, where they're alike) and put it at 16 random places in the sheet, all within 2.4 Å of the defect's middle, and relaxed 14 ways through, of which 2 had their minima relaxed in DFT. The minima and tops given here were then relaxed in r²SCAN+rVV10, with every atom free and the cell fixed, the tops by a climbing elastic band. The atom was also dropped into the widest channel in r²SCAN+rVV10 itself. The path is the lowest over all those hops, which may be joined through copies by symmetry. Hops that looked far lower than the highest weren't climbed. No path was tried on which the atom stays behind in place of one of the sheet's, so a lower route may exist. The landings and the path were chosen on the coarser k-mesh. In choosing the deepest minimum, one more within 0.15 eV of the lowest was also compared on the finer one.", "lab_check": "The barriers are unchecked, as we found no measured one for a metal's passage through a known opening. Against related measurements, mostly on supported sheets or bulk crystals, r²SCAN+rVV10 missed two of our marks. Taking a top under the free atom's energy plus 0.3 eV as passable, it gave 4 of 5 reported outcomes (3 of them inferred with DFT's help), but not the only one that was blocked, Au at bilayer silica. For K on graphene it gave a binding 46% (0.46 eV) stronger, and a height just over 7% lower, than those on graphite, against marks of 25% and 7%. It met our marks on 6 bond lengths in graphene's holes (1.2% off on average; 4 are EXAFS fits of N-doped carbon powders) and on adatoms' sites and magnetism (5 of 6 right, but not Co's site).", "known_errors": "The search can miss a lower path or minimum. A second one, with other random starts and twice the effort, moved 5 of 58 random cases' barriers by over 0.1 eV: one down by 0.4 eV (53%), and four up by 8 to 14%. Another learned potential led DFT to a barrier over 0.1 eV lower in 2 of 27 (by 4 to 5%), and to such a deeper minimum in 1 of 28 (by 7% of its binding). Cells about twice as large moved 10 barriers by 0.05 eV on average (1.5% of their mean, but 45% of the smallest), and their binding energies by up to 7%, though the cases that depend most on the k-mesh weren't among them. In 4 cases VASP, on the same structures, differed by up to 0.02 eV in the barrier (at most 8%) and up to 0.13 eV in the binding energy (29% of that one).", "definitions": "A minimum counts if the guest has pulled none of the sheet's atoms from its place and lies within 3.2 Å of the defect's axis, or else only where no other was found. A landing is the lowest such one that an atom dropped from that side relaxed into, which can lie within the sheet, or at which the proposed paths stopped at over 2.1 Å from the middle on that side, if the way from there has the same top. A barrier is the path's top over that landing, so it leaves out the energy to get away again afterwards. The binding energy is the free atom's and the empty sheet's, less that of the deepest minimum that counts, which needn't lie on the path. A height is over the sheet's middle plane, as that lies about the atom. The solid metal is fcc Ni.", "empty_sheet": {"cell": "Mo27S52O2", "unstrained_lattice_constant_A": 3.172, "faces_are_alike": true, "widest_straight_channel_radius_to_the_nuclei_A": 1.77, "cell_moment_muB": {"r²SCAN+rVV10": 0.0, "HSE06+rVV10": 0.0, "rev-vdW-DF2": 0.0, "RPBE": 0.0}, "highest_filled_and_lowest_empty_level_from_the_upper_vacuum_eV": {"r²SCAN+rVV10": [-6.11, -4.48], "HSE06+rVV10": [-6.43, -4.36]}, "about": "This is the lowest form that was found from starts near the plain cut. One whose atoms have hopped to other sites could be lower.", "largest_move_as_the_opening_relaxed_A": 0.16}, "free_atom_moment_muB": {"r²SCAN+rVV10": 2.0, "HSE06+rVV10": 2.0, "rev-vdW-DF2": 2.0, "RPBE": 2.0}, "outcome": "In r²SCAN+rVV10 the cell's moment is 0 μB at the upper landing and 2 at the top, so the barrier assumes that the spin changes freely on the way.", "energies": {"barrier_from_above_eV": {"r²SCAN+rVV10": 3.53, "HSE06+rVV10": 3.0, "rev-vdW-DF2": 3.59, "RPBE": 3.78}, "binding_energy_eV": {"r²SCAN+rVV10": 2.78, "HSE06+rVV10": 1.81, "rev-vdW-DF2": 2.96, "RPBE": 2.15}, "top_over_the_free_atom_eV": {"r²SCAN+rVV10": 0.74, "HSE06+rVV10": 1.19, "rev-vdW-DF2": 0.63, "RPBE": 1.63}, "deepest_minimum_over_the_solid_metal_eV": {"r²SCAN+rVV10": 2.06}, "top_over_the_solid_metal_eV": {"r²SCAN+rVV10": 5.59}, "deepest_minimum_over_an_adatom_on_the_perfect_sheet_eV": {"r²SCAN+rVV10": 0.49, "HSE06+rVV10": 0.5, "rev-vdW-DF2": 0.46, "RPBE": 0.5}, "top_over_an_adatom_on_the_perfect_sheet_eV": {"r²SCAN+rVV10": 4.02, "HSE06+rVV10": 3.5, "rev-vdW-DF2": 4.05, "RPBE": 4.28}}, "agreement": {"barrier_from_above": "The 4 functionals span 0.78 eV (22% of r²SCAN+rVV10's value), and agree on the sign.", "binding_energy": "The 4 functionals span 1.15 eV (41% of r²SCAN+rVV10's value), and agree on the sign.", "top_over_the_free_atom": "The 4 functionals span 1.00 eV (135% of r²SCAN+rVV10's value), and agree on the sign."}, "rates": {"about": "log₁₀ of the passages a second of an atom at the upper landing, by Arrhenius's law with an assumed, and not calculated, attempt frequency of 10¹³ per second. It leaves out getting away on the far side, and the atom's leaving by easier ways.", "at_100_C": {"r²SCAN+rVV10": -34.7, "HSE06+rVV10": -27.5, "rev-vdW-DF2": -35.5, "RPBE": -38.1, "spread_in_decades": 10.5}, "at_400_C": {"r²SCAN+rVV10": -13.4, "HSE06+rVV10": -9.5, "rev-vdW-DF2": -13.9, "RPBE": -15.3, "spread_in_decades": 5.8}}, "landing_from_above": {"height_A": 2.38, "nearest_neighbours_A": {"O": [2.02], "S": [2.09, 2.09], "Mo": [2.42]}, "guest_hirshfeld_moment_muB": 0.0, "guest_bader_charge_e": 0.51, "largest_move_of_a_sheet_atom_A": 0.1, "cell_moment_muB": {"r²SCAN+rVV10": 0.0, "HSE06+rVV10": 0.0, "rev-vdW-DF2": 0.0, "RPBE": 0.0}, "highest_filled_and_lowest_empty_level_from_the_upper_vacuum_eV": {"r²SCAN+rVV10": [-5.47, -4.29], "HSE06+rVV10": [-5.94, -4.19]}}, "top_of_the_path": {"height_A": 0.25, "nearest_neighbours_A": {"S": [2.14, 2.15, 2.26], "Mo": [2.3, 2.51, 2.75, 2.91]}, "guest_hirshfeld_moment_muB": 0.69, "guest_bader_charge_e": 0.28, "sheet_bonds_opened": ["Mo–S from 2.40 to 4.05 Å", "Mo–S from 2.40 to 3.60 Å"], "sheet_bonds_made": ["Mo–S from 3.86 to 2.55 Å", "Mo–S from 3.86 to 2.57 Å"], "largest_move_of_a_sheet_atom_A": 1.31, "cell_moment_muB": {"r²SCAN+rVV10": 2.0, "HSE06+rVV10": 2.0, "rev-vdW-DF2": 0.0, "RPBE": 0.0}, "highest_filled_and_lowest_empty_level_from_the_upper_vacuum_eV": {"r²SCAN+rVV10": [-5.38, -5.09], "HSE06+rVV10": [-5.76, -4.85]}, "energy_of_bending_the_sheet_alone_eV": 6.11}, "lower_minimum_away_from_the_opening": {"under_the_deepest_that_counts_eV": 0.51, "height_A": 2.5, "from_the_axis_A": 3.62, "nearest_neighbours_A": {"S": [2.1, 2.1, 2.1], "Mo": [2.52]}}, "path": {"about": "From above to below, in r²SCAN+rVV10, without the finer mesh. Energies count from the landing from above, and the images' include the smearing's entropy.", "steps": [{"minimum_eV": 0.0, "height_A": 2.38, "nearest_neighbours_A": {"O": [2.02], "S": [2.09, 2.09], "Mo": [2.42]}}, {"hop": "climbed", "top_eV": 3.49, "images_height_A": [2.38, 2.02, 1.17, 0.64, 0.25, -0.34, -0.78, -1.32, -2.09], "images_eV": [0.0, 0.96, 2.83, 3.26, 3.5, 3.4, 2.94, 1.25, -0.16], "images_cell_moment_muB": [0.0, 0.0, 0.0, 0.0, 0.0, 0.0, 0.0, 0.0, 0.0]}, {"minimum_eV": -0.16, "height_A": -2.09, "nearest_neighbours_A": {"S": [2.04, 2.04, 2.06], "Mo": [2.78, 2.78, 2.84]}}, {"hop": "not climbed, as it looked far lower than the highest"}, {"minimum_eV": 0.0, "height_A": -2.38, "nearest_neighbours_A": {"O": [2.02], "S": [2.09, 2.09], "Mo": [2.42]}}], "crosses_this_far_from_the_axis_A": 2.7, "higher_paths_tops_eV": [4.06]}, "structures": {"about": "Cartesian positions in Å, from r²SCAN+rVV10, of the guest and of 24 of the sheet's atoms about its way.", "cell": [[14.276, 8.242, 0.0], [-14.276, 8.242, 0.0], [0.0, 0.0, 17.0]], "empty": ["Mo 3.14 -1.81 0.00", "Mo 1.46 0.84 0.00", "S 3.10 0.01 1.55", "S 3.10 0.01 -1.55", "Mo -1.46 0.84 0.00", "O 0.00 0.00 1.17", "O 0.00 0.00 -1.17", "S -1.56 2.68 1.55", "S -1.56 2.68 -1.55", "S 1.56 2.68 1.55", "S 1.56 2.68 -1.55", "Mo -1.57 -4.55 0.00", "S 0.00 -5.49 1.56", "S 0.00 -5.49 -1.56", "Mo -3.14 -1.81 0.00", "S -1.54 -2.69 1.55", "S -1.54 -2.69 -1.55", "Mo 1.57 -4.55 0.00", "Mo 0.00 -1.69 0.00", "S 1.54 -2.69 1.55", "S 1.54 -2.69 -1.55", "S -4.74 -2.74 -1.56", "S -3.10 0.01 1.55", "S -3.10 0.01 -1.55"], "landing_from_above": ["Ni 0.00 -1.64 2.40", "Mo 3.16 -1.81 0.00", "Mo 1.48 0.86 0.00", "S 3.11 0.02 1.55", "S 3.10 0.02 -1.55", "Mo -1.48 0.86 0.00", "O 0.00 0.01 1.24", "O 0.00 0.00 -1.14", "S -1.57 2.69 1.55", "S -1.56 2.68 -1.56", "S 1.57 2.69 1.55", "S 1.56 2.68 -1.56", "Mo -1.57 -4.56 0.01", "S 0.00 -5.49 1.57", "S 0.00 -5.49 -1.54", "Mo -3.16 -1.81 0.00", "S -1.61 -2.72 1.62", "S -1.54 -2.70 -1.54", "Mo 1.57 -4.56 0.01", "Mo 0.00 -1.69 -0.02", "S 1.61 -2.72 1.62", "S 1.54 -2.70 -1.54", "S -4.74 -2.74 -1.56", "S -3.11 0.02 1.55", "S -3.10 0.02 -1.55"], "top_of_the_path": ["Ni -0.35 -2.71 0.31", "Mo 3.35 -2.04 -0.05", "Mo 1.50 1.41 -0.06", "S 2.93 -0.04 1.43", "S 2.96 -0.03 -1.55", "Mo -1.40 0.98 -0.01", "O 0.14 0.41 1.14", "O 0.12 0.38 -1.24", "S -1.55 2.78 1.54", "S -1.57 2.77 -1.57", "S 1.58 3.01 1.61", "S 1.58 3.03 -1.70", "Mo -1.77 -4.77 0.09", "S -0.03 -5.58 1.59", "S -0.08 -5.54 -1.50", "Mo -3.15 -1.93 0.11", "S -1.86 -3.02 1.81", "S -1.63 -2.92 -1.40", "Mo 1.58 -4.65 0.01", "Mo 1.08 -0.95 -0.07", "S 1.54 -2.76 1.55", "S 1.62 -2.78 -1.58", "S -4.73 -2.79 -1.49", "S -2.98 -0.01 1.57", "S -2.99 -0.08 -1.48"]}, "run_times": ["relaxation with r²SCAN+rVV10 in our DFT code (3 atoms): 6 s on 8 vCPUs (AMD EPYC).", "starting structures, relaxed by the learned potential PET-MAD-S 1.6 (81 atoms): 46 s on 4 vCPUs (AMD EPYC).", "r²SCAN+rVV10 relaxations in our DFT code, with searches for lower electronic states, 11 runs (81 to 82 atoms): 117 to 367 s each on 16 vCPUs (AMD EPYC, Intel Xeon).", "a search for resting places and paths, by the learned potential PET-MAD-S 1.6 (82 atoms): 2,735 s on 8 vCPUs (AMD EPYC).", "r²SCAN+rVV10 climbing elastic band in our DFT code, with a search for lower electronic states at its top, 4 runs (82 atoms): 1,445 to 6,478 s each on 16 vCPUs (AMD EPYC, Intel Xeon).", "single points in our DFT code, with searches for lower electronic states, by r²SCAN+rVV10, rev-vdW-DF2, RPBE, 5 runs (1 to 82 atoms): 159 to 1,097 s each on 16 vCPUs (AMD EPYC, AMD EPYC 9755, Intel Xeon).", "HSE06+rVV10 single point in our DFT code, started from r²SCAN+rVV10's, with searches for lower electronic states, 4 runs (1 to 82 atoms): 26 to 52 s each on one H200.", "single points in our DFT code, with searches for lower electronic states, by r²SCAN+rVV10 (81 atoms): 620 s on 16 vCPUs (Intel Xeon).", "r²SCAN+rVV10 relaxation of the solid metal in our DFT code (1 atoms): 16 s on 8 vCPUs (AMD EPYC)."]}